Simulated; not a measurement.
{"formula": "RbZnP3O9", "space_group": "R32", "property": "refractive index and optical absorption", "method": {"name": "r²SCAN by independent particles, moved to HSE06's gap, without excitons, local fields, phonons or spin–orbit coupling", "program": "dft", "known_error": "In our tests on 54 crystals with direct gaps over 1.2 eV, it missed the refractive index measured below the gap by 3% on average, while Abbe numbers were about a quarter too high, and absorption near the edge was often only half the measured."}, "notes": ["The onsets share the error of HSE06's gap. In our tests on 19 crystals other than halides to which it gave over 6 eV, HSE06 missed the measured gap, mostly an edge of absorption, by 0.65 eV on average, and was usually too narrow.", "The remaining notes are on the crystal's structure and ground state.", "The gap in r²SCAN is typically 20 to 30% too narrow, by our tests."], "values": {"refractive_index_at_long_wavelengths": 1.51, "electronic_permittivity": 2.28, "refractive_index_at_589_nm": 1.52, "refractive_index_at_589_nm_by_polarisation": {"across c": 1.53, "along c": 1.51}, "birefringence_at_long_wavelengths": 0.02, "birefringence_at_589_nm": 0.021, "abbe_number": 79, "onset_of_direct_absorption_at_1_per_μm_eV": 7.41, "onset_above_band_gap_eV": 0.5, "onset_of_direct_absorption_at_10_per_μm_eV": 8.71, "direct_absorption_at_589_nm_per_μm": 0, "efficiency_of_an_ideal_solar_cell_0.5_μm_thick_by_direct_absorption_percent": 0.0}, "structure": {"cell": {"a": 10.273, "c": 7.351}, "sites": [["Rb", "3a", 0, 0, 0], ["Zn", "3b", 0, 0, 0.5], ["P", "9d", 0.4298, 0, 0], ["O", "9e", 0.3422, 0, 0.5], ["O", "18f", 0.0921, 0.9033, 0.3342]], "relaxed_in": "r²SCAN", "starting_structure": "a calculated one from the Materials Cloud three-dimensional crystals database, as copied in the data set Massive Atomic Diversity"}, "ground_state": {"method": "r²SCAN", "program": "dft", "energy_above_hull_meV_per_atom": 8, "magnetic_order": "none"}, "notes_on_the_results": {"notes": ["Every transition is moved up by 1.13 eV, which makes the least direct gap 6.95 eV, as in HSE06. The band gap in HSE06 is 6.92 eV, and without phonons nothing is absorbed between the two.", "The transition across r²SCAN's least direct gap, at Γ, is weak: its Kane energy 2|p|²/m is 0.25 eV, as a mean over polarisations (0.00 across c and 0.74 along c). That is summed over the 3 transitions within about 0.03 eV of the lowest. The first transition at that point whose mean Kane energy is 1 eV or more lies 1.66 eV higher.", "Direct absorption that is under 1 per μm, but can still matter in a thick piece, begins at the least direct gap of 6.95 eV.", "Some polarisation reaches 1 per μm at 7.30 eV, and at 7.44 eV all of them do, a spread of 0.14 eV. By axis, it is first reached at 7.44 eV across c and 7.30 eV along c.", "Up to 14 eV, the mean ε₂, smoothed, has peaks of 2.5 at 10.7 eV and 2.9 at 11.8 eV.", "The remaining notes are on the crystal's structure and ground state.", "The crystal lies 8 meV per atom above another structure of this formula, one from OQMD in space group R3."]}, "run_times": {"this_property": ["HSE06 single point with band energies (14 atoms, 3×3×3 k-mesh, bands at 3 k-points): 19 s on 16 vCPUs (AMD EPYC).", "r²SCAN single point with independent-particle optics, 2 runs (14 atoms, 100 k-points): 17 s (1 k-point for the optics, 32 empty bands) and 7.5 min (50 empty bands) on 4 vCPUs (AMD EPYC).", "Together these used 36 vCPU-minutes."]}}